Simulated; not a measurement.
{"formula": "BaRuO3", "space_group": "R-3m", "property": "relaxed structure and ground state", "method": {"name": "r²SCAN+D4", "program": "dft", "in_general": "The crystal is relaxed with density functional theory in a plane-wave PAW code, using r²SCAN+D4, with spin. That is r²SCAN, a meta-GGA functional, with the D4 correction for dispersion forces. DFT starts from a learned potential's guess (PET-MAD or PET-OMat) where that lies near the starting structure, and from the starting structure too where the guess goes far. A few collinear magnetic orders are tried wherever a moment survives, and the relaxation keeps the starting symmetry unless such an order lowers it. All this is at 0 K, for perfectly ordered crystals, without zero-point energy, spin–orbit coupling or a Hubbard U. D4 adds an attraction between pairs of atoms, whose strength goes by their elements, their numbers of neighbours and their estimated charges, and a term for triples. For many elements the pairs' strength can change abruptly with the number of neighbours, which put steps of up to 40 meV per atom in the energies of their measured crystals as we scaled the cells. Such steps turned up with Be, Na, Mg, K, Ca, Cr, Mn, Fe, Co, Ni, Rb, Sr, Tc, Ru, Pd, In, Sn, Cs, Ba, Eu, Re, Os, Tl and Pb, though seldom with some of them. Smaller ones, of up to about 7 meV per atom, also turned up with some of the other elements, most often Mo and W.", "caveats": ["The ground state's runs didn't search the filling of the open d or f shell, so a state of lower energy, perhaps with a gap, may have been missed."]}, "notes": ["The dispersion term of r²SCAN+D4 can change abruptly with an atom's number of neighbours. As we scaled measured crystals' cells, this put steps of up to 19 meV per atom in the energies of some with Ru, and of up to 10 meV per atom in the energies of some with Ba. We didn't check this crystal or its elements' references for such a step. One could make its cell and energy wrong."], "structure": {"cell": {"a": 5.754, "c": 21.504}, "sites": [["Ba", "3a", 0, 0, 0], ["Ba", "6c", 0, 0, 0.2178], ["Ru", "3b", 0, 0, 0.5], ["Ru", "6c", 0, 0, 0.3833], ["O", "9e", 0.5, 0, 0], ["O", "18h", 0.1568, 0.8432, 0.5584]], "relaxed_in": "r²SCAN+D4", "starting_structure": "a calculated one from the Materials Project", "before_relaxation": {"space_group": "R-3m", "cell": {"a": 5.795, "c": 21.589}, "sites": [["Ba", "3a", 0, 0, 0], ["Ba", "6c", 0, 0, 0.2179], ["Ru", "3b", 0, 0, 0.5], ["Ru", "6c", 0, 0, 0.3831], ["O", "9e", 0.5, 0, 0], ["O", "18h", 0.156, 0.844, 0.5585]]}}, "values": {"volume_Å3_per_atom": 13.7, "density_g_per_cm3": 6.94, "formation_energy_eV_per_atom": -2.082, "band_gap_eV": 0.0, "magnetic_order": "ferrimagnetic", "net_spin_moment_μB_per_formula_unit": 0.67, "largest_atomic_spin_moment_μB": 0.86}, "notes_on_the_results": {"notes": ["Relaxed BaRuO₃: space group R-3m, 15 atoms in the primitive cell, 13.70 Å³ per atom, 6.94 g/cm³", "Neighbours: Ba1 has 12 O (6 at 2.88 and 6 at 2.92 Å) [BaO₁₂ cuboctahedron]. Ba2 has 12 O (6 at 2.88, 3 at 2.94 and 3 at 2.99 Å) [BaO₁₂ anticuboctahedron]. Ru1 has 6 O at 2.00 Å and 2 Ru at 2.51 Å [RuO₆ octahedron, angles 85 to 95°]. Ru2 has 6 O (3 at 1.98 and 3 at 2.00 Å) and 1 Ru at 2.51 Å [RuO₆ octahedron, angles 85 to 93°]. O1 has 2 Ru at 1.98 Å (180° apart) and 4 Ba (2 at 2.88 and 2 at 2.99 Å). O2 has 2 Ru at 2.00 Å (78° apart) and 4 Ba (2 at 2.88, 1 at 2.92 and 1 at 2.94 Å). The shortest Ba–Ru distance is 3.49 Å and Ba–Ba 3.98 Å.", "Formation energy: −2.082 eV per atom, from bcc Ba (space group Im-3m), hcp Ru (space group P6_3/mmc) and O₂ molecules.", "Magnetism: undecided, since the states that were compared may fill their orbitals differently. The results here are for the one that ends lowest, which is ferrimagnetic, with a net moment of 0.67 μB per formula unit (μ₀M = 0.113 T). Spins are opposed in all of the Ru1–Ru2 pairs at 2.51 Å. The pairs that O bridges at over 140° are Ru–O–Ru at 3.96 Å (180°), all parallel. The moments within atomic spheres, whose radii are about 0.4 of each atom's shortest bond and so grow with it, are Ru1 −0.66; Ru2 0.86; O1 0.21; O2 0.02 and −0.07 μB.", "This is the lowest state found from 22 collinear starts. On one structure close to the final one, rougher runs with fewer k-points give the states these energies in meV per Ru, by the share of pairs that are opposed: this order (all of Ru1–Ru2 at 2.51 Å, none of Ru2–Ru2 at 3.93 Å and none at 3.97 Å), −27; half of Ru1–Ru2 at 2.51 Å, all of Ru2–Ru2 at 3.93 Å and all at 3.97 Å, −1.9; parallel, 0. With each relaxed and with the full k-points, this state lies 22 meV per Ru below parallel spins. The list leaves out further states, from +10.4 up.", "The starting symmetry leaves electrons in a partly filled degenerate level, so strains that split it were tried too, and led to this state. Parallel spins weren't found with it split alike, so the difference between the two isn't a coupling of spins alone, and isn't counted as one.", "That distortion strains the crystal by up to 0.5% and shifts atoms by up to 0.03 Å, which is averaged out in the structure above. Before that averaging, Ru1 has 6 O (2 at 1.97 and 4 at 2.02 Å).", "Band gap (r²SCAN+D4): none, so it is a metal. Its electrons could fill whole bands, but these overlap the next by at least 0.83 eV. The density of states at the Fermi level, averaged over about 0.1 eV, is 0.19 per eV per atom. Its spin polarisation is 92%, in favour of the minority spin. It is a half-metal: the majority spin has a gap of 0.30 eV, with the Fermi level 0.13 eV above the gap's lower edge. But the average reaches an edge of that gap, so the polarisation isn't a half-metal's 100% in the other spin, and the crystal may only be near one."]}, "run_times": {"this_calculation": ["r²SCAN+D4 single point, 9 runs (15 atoms): from 6 s (108 k-points, light settings) to 28 s (196 k-points, spin-polarised) on 4 vCPUs (AMD EPYC), summing to 2.3 min.", "r²SCAN+D4 single point, 20 runs (spin-polarised): from 6 s (15 atoms, 96 k-points, light settings) to 38 s (60 atoms, 64 k-points, light settings) on 16 vCPUs, summing to 3.9 min.", "r²SCAN+D4 relaxation, 7 runs (spin-polarised): from 10 s (15 atoms, 108 k-points, 6 steps) to 49 s (15 atoms, 96 k-points, 15 steps) on 16 vCPUs, summing to 2.9 min.", "r²SCAN+D4 single point (30 atoms, 50 k-points, spin-polarised, light settings): 18 s on 16 vCPUs (Intel Xeon).", "r²SCAN+D4 single point with band energies, 2 runs (15 atoms, 486 k-points, spin-polarised): 63 s (bands at 300 k-points) and 89 s (bands at 42 k-points) on 16 vCPUs.", "Together these used 2.7 vCPU-hours."]}}